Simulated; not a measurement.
{"series": "A free film of a compound in the phase monoclinic (P2₁/c) with (-101) faces, 4 layers of cations thick, at its crystal's own lattice, bare", "what_changes": "the compound", "about": "These values are gathered from the members' own records, and the series may have further members that aren't given here. A pair of members is compared in the methods that have both. The methods disagree on it if two put it in opposite orders, each by more than any stated margin, and it's otherwise too close to tell if one is within that margin. Signs are counted likewise. A percentage is null where the mean size is within the margin. Agreement between methods doesn't show that they're right.", "quantities": [{"quantity": "the film's energy over the compound's usual crystal, in meV per cation", "methods_and_checks": ["Single points, in VASP unless another code is named, on r²SCAN+rVV10 structures that the learned potential PET-MAD searched, at 0 K with static nuclei. One-shot HSE06 is HSE06's energy and levels on r²SCAN+rVV10's orbitals, without self-consistency. r²SCAN+rVV10's bare surface energies, as means over Wulff shapes, against 17 measured on oxides, nearly all by calorimetry on powders: 28% off on average (our mark is 25%), and 7 are too large in size; the changes between them are 79% off (mark 50%), and 37 of 49 go the right way. This missed our marks. The measurements disagree too: monoclinic ZrO2 has 3.45 J/m² by its heat of solution (Radha et al., 2009), and 1.93 by that of adsorbing water (Drazin and Castro, 2015). r²SCAN+rVV10's shifts of the outer atoms, against 18 from diffraction on TiO2, Al2O3, MgO and ZnO: 64% off on average (our mark is 40%), and 12 are too large in size; 16 of 18 have the right sign. This missed our marks. A search with twice the effort, from another seed, found a lower form, by over 0.02 J/m², in 0 of 40 bare films that keep their phase. The largest gain was 0.00 J/m², or 0% of their mean surface energy. The records give the forms so found, but a film with no such start may have missed as much."], "members": [{"member": "HfO2", "note": "It has left its phase, as it was cut.", "r²SCAN+rVV10": 944.1, "r²SCAN": 834.7, "PBEsol": 756.2, "LDA": 845.4, "one-shot HSE06": 762.6, "HSE06": 760.2}, {"member": "ZrO2", "note": "It has left its phase, as it was cut.", "r²SCAN+rVV10": 863.2, "r²SCAN": 759.8, "PBEsol": 689.3, "LDA": 782.7, "one-shot HSE06": 703.7, "HSE06": 702.3}, {"member": "Hf0.5Zr0.5O2", "note": "It has left its phase, as it was cut.", "r²SCAN+rVV10": 891.1, "r²SCAN": 784.8, "PBEsol": 713.1, "LDA": 804.4, "one-shot HSE06": 722.3, "HSE06": 719.9}], "agreement": {"margin": 3.0, "all methods": {"on_each_member's_sign": {"agree": 3, "disagree": 0}, "on_each_pair's_order": {"agree": 3, "disagree": 0}}, "r²SCAN against r²SCAN+rVV10": {"on_each_member's_sign": {"agree": 3, "disagree": 0}, "on_each_pair's_order": {"agree": 3, "disagree": 0}, "mean_difference": -106.0, "mean_absolute_difference_as_percent_of_the_mean_size": 11.8, "mean_absolute_difference_in_changes_between_members_as_percent_of_their_mean_size": 7.4}, "PBEsol against r²SCAN+rVV10": {"on_each_member's_sign": {"agree": 3, "disagree": 0}, "on_each_pair's_order": {"agree": 3, "disagree": 0}, "mean_difference": -180.0, "mean_absolute_difference_as_percent_of_the_mean_size": 20.0, "mean_absolute_difference_in_changes_between_members_as_percent_of_their_mean_size": 17.3}, "LDA against r²SCAN+rVV10": {"on_each_member's_sign": {"agree": 3, "disagree": 0}, "on_each_pair's_order": {"agree": 3, "disagree": 0}, "mean_difference": -88.6, "mean_absolute_difference_as_percent_of_the_mean_size": 9.9, "mean_absolute_difference_in_changes_between_members_as_percent_of_their_mean_size": 22.5}, "one-shot HSE06 against r²SCAN+rVV10": {"on_each_member's_sign": {"agree": 3, "disagree": 0}, "on_each_pair's_order": {"agree": 3, "disagree": 0}, "mean_difference": -170.0, "mean_absolute_difference_as_percent_of_the_mean_size": 18.9, "mean_absolute_difference_in_changes_between_members_as_percent_of_their_mean_size": 27.2}, "HSE06 against r²SCAN+rVV10": {"on_each_member's_sign": {"agree": 3, "disagree": 0}, "on_each_pair's_order": {"agree": 3, "disagree": 0}, "mean_difference": -172.0, "mean_absolute_difference_as_percent_of_the_mean_size": 19.1, "mean_absolute_difference_in_changes_between_members_as_percent_of_their_mean_size": 28.4}}}, {"quantity": "the film's gap, in eV", "methods_and_checks": ["Single points, in VASP unless another code is named, on r²SCAN+rVV10 structures that the learned potential PET-MAD searched, at 0 K with static nuclei. One-shot HSE06 is HSE06's energy and levels on r²SCAN+rVV10's orbitals, without self-consistency. The crystals' ionisation energies in HSE06, one-shot or self-consistent, against 9 from photoemission on oxides and GaN: 7% off on average (our mark is 10%), and 3 are too large in size; the changes between them are 71% off (mark 50%), and 24 of 27 go the right way. This missed our marks. A search with twice the effort, from another seed, found a lower form, by over 0.02 J/m², in 0 of 40 bare films that keep their phase. The largest gain was 0.00 J/m², or 0% of their mean surface energy. The records give the forms so found, but a film with no such start may have missed as much. One-shot gaps are wider than self-consistent ones by 10% in TiO2, 32% in CeO2, and within 5% of them in our other compounds that had both."], "members": [{"member": "HfO2", "note": "It has left its phase, as it was cut.", "r²SCAN+rVV10": 4.71, "one-shot HSE06": 5.89, "HSE06": 5.74}, {"member": "ZrO2", "note": "It has left its phase, as it was cut.", "r²SCAN+rVV10": 4.28, "one-shot HSE06": 5.45, "HSE06": 5.35}, {"member": "Hf0.5Zr0.5O2", "note": "It has left its phase, as it was cut.", "r²SCAN+rVV10": 4.43, "one-shot HSE06": 5.64, "HSE06": 5.53}], "agreement": {"margin": 0.05, "all methods": {"on_each_member's_sign": {"agree": 3, "disagree": 0}, "on_each_pair's_order": {"agree": 3, "disagree": 0}}, "one-shot HSE06 against r²SCAN+rVV10": {"on_each_member's_sign": {"agree": 3, "disagree": 0}, "on_each_pair's_order": {"agree": 3, "disagree": 0}, "mean_difference": 1.19, "mean_absolute_difference_as_percent_of_the_mean_size": 26.5, "mean_absolute_difference_in_changes_between_members_as_percent_of_their_mean_size": 9.3}, "HSE06 against r²SCAN+rVV10": {"on_each_member's_sign": {"agree": 3, "disagree": 0}, "on_each_pair's_order": {"agree": 3, "disagree": 0}, "mean_difference": 1.07, "mean_absolute_difference_as_percent_of_the_mean_size": 23.8, "mean_absolute_difference_in_changes_between_members_as_percent_of_their_mean_size": 16.3}}}]}